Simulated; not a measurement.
{"formula": "Ba4PtTi2O10", "space_group": "Cmce", "property": "Bader charges", "method": {"name": "r²SCAN, with Bader's analysis of the density", "program": "our DFT code", "known_error": "In our tests on over 100 crystals, our DFT code's and VASP's mean charges of an element differed by 0.01 e in the median, and by about 0.3 e at most, in perchlorates, where our DFT code's match a calculation with all the electrons."}, "notes": ["Sites are numbered by element in the order of the structure's list, and are given only where an element's atoms differ by 0.05 e or more.", "A Bader charge is not an oxidation state: in a salt it's usually smaller, and in an alloy it also counts how the atoms share the space.", "Our own script averages the atoms' charges, and gives any maximum of the density on a bond between two like atoms of a non-metal or metalloid to those atoms.", "The values leave out spin–orbit coupling.", "The remaining notes are on the crystal's structure and ground state.", "In our tests on compounds of Rh, Ir, Pd, Pt or Au with oxygen or a halogen, the gap in r²SCAN was typically 30 to 50% narrower than HSE06's, which may itself be too wide.", "With spin–orbit coupling a gap in r²SCAN is usually too narrow, so it needn't be nearer the real one than the gap without."], "caution": "The crystal's structure or ground state is in some doubt; see the notes after the results.", "values": {"mean_charges_e": {"Ba": 1.6, "Pt": 1.44, "Ti": 2.26, "O": -1.24}, "charges_of_unlike_sites_e": {"O1": -1.29, "O2": -1.24, "O3": -1.25, "O4": -1.2}, "mean_basin_volumes_Å3": {"Ba": 23.0, "Pt": 12.1, "Ti": 6.9, "O": 13.6}}, "structure": {"cell": {"a": 5.786, "b": 13.403, "c": 13.134}, "sites": [["Ba", "8f", 0, 0.0306, 0.3593], ["Ba", "8f", 0, 0.2346, 0.1049], ["Pt", "4a", 0, 0, 0], ["Ti", "8f", 0, 0.1368, 0.8444], ["O", "8e", 0.25, 0.3767, 0.25], ["O", "8f", 0, 0.0352, 0.151], ["O", "8f", 0, 0.2302, 0.351], ["O", "16g", 0.2251, 0.1095, 0.9615]], "relaxed_in": "r²SCAN", "starting_structure": "a calculated one from the Materials Project"}, "ground_state": {"method": "r²SCAN", "program": "our DFT code", "energy_above_hull_meV_per_atom": 0, "magnetic_order": "none"}, "notes_on_the_results": {"notes": ["The remaining notes are on the crystal's structure and ground state.", "The ground state's band edges weren't searched for again with spin–orbit coupling, so its gap with that may be too wide."]}, "run_times": {"this_property": ["Our DFT code, r²SCAN single point with Bader charges (34 atoms, 80 k-points): 18 s on 16 vCPUs (AMD EPYC)."]}}